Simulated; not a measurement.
{"formula": "BaZr(AsO4)2", "space_group": "C2/m", "property": "effective masses", "method": {"name": "r²SCAN without spin–orbit coupling or phonons, as the bare bands' conductivity masses, averaged over each edge's carriers at 300 K", "program": "The DFT code and BoltzTraP2 26.3.1", "known_error": "We have no test on bands as narrow as its holes', whose masses depend strongly on the functional, and whose real carriers often hop as small polarons, while in our tests the electrons' masses of 12 semiconductors were 8% off HSE06's."}, "notes": ["A carrier's mass is the harmonic mean over directions.", "The distance to the next band is the least at one k-point, among the states within 0.1 eV of the edge.", "Values are capped at 50 mₑ. A heavier mass is only rough, and the interpolation's noise can make it far too light.", "Coordinates of k are in the reciprocal axes of the conventional cell.", "The remaining notes are on the crystal's structure and ground state.", "The gap in r²SCAN is typically 20 to 30% too narrow, by our tests."], "values": {"electron_mass_mₑ": 1.2, "electron_masses_by_direction_mₑ": {"along b": 0.61, "along a": 1.1, "normal to the ab plane": "over 50"}, "electron_density_of_states_mass_mₑ": 2.5, "effective_density_of_conduction_states_at_300_K_per_cm3": 1e+20, "conduction_bottom_at": "zone-boundary point k = (1, 0, −0.5)", "distance_to_the_next_conduction_band_eV": 0.77, "hole_mass_mₑ": 4.0, "hole_masses_by_direction_mₑ": {"along b": 2.2, "at 19° from [10−1]": 3.7, "at 14° from [101]": 42}, "hole_density_of_states_mass_mₑ": 6.5, "effective_density_of_valence_states_at_300_K_per_cm3": 4.1e+20, "valence_top_at": "zone-boundary point k = (1, 0, 0)", "distance_to_the_next_valence_band_eV": 0.06}, "structure": {"cell": {"a": 8.633, "b": 5.59, "c": 7.992, "beta": 93.53}, "sites": [["Ba", "2a", 0, 0, 0], ["Zr", "2c", 0, 0, 0.5], ["As", "4i", 0.3689, 0, 0.7183], ["O", "4i", 0.233, 0, 0.5587], ["O", "4i", 0.3069, 0, 0.9104], ["O", "8j", 0.0199, 0.2527, 0.3067]], "relaxed_in": "r²SCAN", "starting_structure": "a calculated one from the Materials Project"}, "ground_state": {"method": "r²SCAN", "program": "dft", "energy_above_hull_meV_per_atom": 0, "magnetic_order": "none"}, "notes_on_the_results": {"notes": ["The conduction band comes within 0.02 eV of its bottom at the zone-boundary point k = (1, 0, 0) too.", "Electrons, whose edge lies at the zone-boundary point k = (1, 0, −0.5): 0.61 mₑ along b, 1.05 along a and 570 normal to the ab plane, with a harmonic mean of 1.16. Their band comes within 0.02 eV of that edge at the zone-boundary point k = (1, 0, 0), where the gap counts as direct. Their density-of-states mass, with all bands and valleys, is 2.53 mₑ. At the edge's own wavevector, the next band lies 0.88 eV higher. Among the states within 0.1 eV of the edge, that vertical distance falls to about 0.77 eV."]}, "run_times": {"this_property": ["r²SCAN single point with band energies (12 atoms, 48 k-points, bands at 82 k-points): 19 s on 4 vCPUs (AMD EPYC).", "r²SCAN single point with band energies, 4 runs (12 atoms, 48 k-points): from 12 s (bands at 286 k-points) to 18 s (bands at 259 k-points) on 16 vCPUs (AMD EPYC), summing to 59 s.", "BoltzTraP2, band interpolation and Boltzmann transport (12 atoms, 5 bands, 595 irreducible k-points): 7 s on 4 vCPUs (Intel Xeon).", "Together these used 17 vCPU-minutes."]}}